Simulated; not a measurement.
{"formula": "Ba3CaOs2O9", "space_group": "P-3m1", "property": "effective masses", "method": {"name": "r²SCAN without spin–orbit coupling or phonons, as the bare bands' conductivity masses, averaged over each edge's carriers at 300 K", "program": "The DFT code and BoltzTraP2 26.3.1", "known_error": "We have no test on magnets, whose masses depend strongly on the functional."}, "notes": ["A carrier's mass is the harmonic mean over directions.", "The distance to the next band is the least at one k-point, among the states within 0.1 eV of the edge.", "Spin–orbit coupling on its heavy atoms can change the masses markedly.", "The moments are held in their order, which a real crystal may have lost at 300 K. Another order, even of nearly the same energy, can halve or double a heavy mass.", "The remaining notes are on the crystal's structure and ground state.", "With spin–orbit coupling a gap in r²SCAN is usually too narrow, so it needn't be nearer the real one than the gap without.", "The magnetic orders were compared without spin–orbit coupling, which is strong on Os, and can change which is lowest.", "r²SCAN can choose the wrong magnetic order, or give one to a crystal that really has none."], "caution": "Some of these results are doubtful; see the notes after them.", "structure": {"cell": {"a": 5.831, "c": 7.161}, "sites": [["Ba", "1a", 0, 0, 0], ["Ba", "2d", "1/3", "2/3", 0.3359], ["Ca", "1b", 0, 0, 0.5], ["Os", "2d", "1/3", "2/3", 0.8418], ["O", "3e", 0.5, 0, 0], ["O", "6i", 0.1792, 0.8208, 0.6871]], "relaxed_in": "r²SCAN", "starting_structure": "a calculated one from the Alexandria database"}, "values": {"electron_mass_mₑ": 1.8, "electron_masses_by_direction_mₑ": {"in the ab plane": 1.6, "along c": 2.0}, "electron_density_of_states_mass_mₑ": 3.8, "effective_density_of_conduction_states_at_300_K_per_cm3": 1.9e+20, "conduction_bottom_at": "M", "distance_to_the_next_conduction_band_of_its_spin_eV": 0.2, "hole_mass_mₑ": 2.5, "hole_masses_by_direction_mₑ": {"in the ab plane": 2.0, "along c": 4.6}, "hole_density_of_states_mass_mₑ": 6.5, "effective_density_of_valence_states_at_300_K_per_cm3": 4.2e+20, "valence_top_at": "L", "distance_to_the_next_valence_band_of_its_spin_eV": 0.06}, "ground_state": {"method": "r²SCAN", "program": "dft", "energy_above_hull_meV_per_atom": 0, "magnetic_order": "antiferromagnetic"}, "notes_on_the_results": {"notes": ["The gap of these bands, 1.16 eV, is well under HSE06's, 2.42, so their edges may be other states than the real ones, or have other shapes.", "The remaining notes are on the crystal's structure and ground state.", "Without a U, the gap in r²SCAN of a compound with moments on an open d shell can be several times too narrow."]}, "run_times": {"this_property": ["r²SCAN single point with band energies, 7 runs (15 atoms, 243 k-points, spin-polarised): from 7 s (bands at 1 k-point) to 72 s (bands at 320 k-points) on 16 vCPUs, summing to 3.8 min.", "BoltzTraP2, band interpolation and Boltzmann transport (15 atoms, 12 bands, 512 irreducible k-points): 22 s on 4 vCPUs (AMD EPYC).", "Together these used 62 vCPU-minutes."]}}